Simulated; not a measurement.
{"property": "capture of carriers at a defect's level", "host": "Hf₀.₅Zr₀.₅O₂ in hafnia's polar orthorhombic form, with Hf and Zr in alternate (001) planes", "formula": "HfZrO4", "space_group": "Pc", "defect": "Ga on a site of Hf next to Mg on a site of Hf", "symbol": "Ga_Hf–Mg_Hf", "level": "(-1/-2)", "series": ["Capture at the levels of Ga_Hf–Mg_Hf in Hf₀.₅Zr₀.₅O₂ in hafnia's polar orthorhombic form, with Hf and Zr in alternate (001) planes", "Capture at the (-1/-2) level of Ga_Hf in Hf₀.₅Zr₀.₅O₂ in hafnia's polar orthorhombic form, with Hf and Zr in alternate (001) planes, alone and with a neighbouring defect", "Capture at the (-1/-2) level of Mg_Hf in Hf₀.₅Zr₀.₅O₂ in hafnia's polar orthorhombic form, with Hf and Zr in alternate (001) planes, alone and with a neighbouring defect"], "method": "Every value is calculated by DFT, and not measured, in our plane-wave PAW DFT code. Each is under its method's name: the screened hybrid HSE06; DD-r²SCAN, which is r²SCAN with a share of 1/ε∞ = 0.205 of unscreened exact exchange; the middle-range hybrid HISS; or plain r²SCAN, whose gap is too narrow. The cell has 144 sites, on r²SCAN's lattice, with one mean-value k-point and smooth cutoffs centred on 510 eV (HSE06 and HISS) and 540 eV (DD-r²SCAN and r²SCAN). Each charge's start came from a search of many sites, shapes and spins in r²SCAN and HSE06, on an earlier build, or from further HSE06 relaxations that bettered it. HSE06 relaxed those starts. To find two states that a downhill path joins, one charge's structure is then given the other charge and relaxed. Each method relaxed both states at those spins, and followed each along the line through the minima, with closed shells kept unpolarised. Lower electronic states were searched for at both minima's structures, and not at the other points. The points take a looser SCF tolerance than the default, which moved a test's energy by under 0.2 meV. Where the carrier leaves its orbital on the defect, the difference of the two curves is extended as a straight line. Levels have Kumagai and Oba's correction (Phys. Rev. B 89, 195205), and count from that method's own band edges. The ions beyond the cell are added, as a second vibration that a point charge displaces, to the relaxation energies, Huang–Rhys factors, light, barriers and cross-sections. Cross-sections follow Alkauskas, Yan and Van de Walle (Phys. Rev. B 90, 075202), on each method's anharmonic curves. All take HSE06's electron–phonon coupling with the bands within 26 meV of the edge, uncorrected for the cell's charge, and a point charge's Sommerfeld factor at HSE06's harmonic mean mass. That analysis is by our own code. There is no spin–orbit coupling, dispersion term, vibrational entropy or narrowing of the gap by vibrations.", "lab_check": {"result": "This kind missed most of the marks that were set before it was compared with measurements. Only its levels passed. The figures are HSE06's, mostly for Si, Ge and GaN, and no gate oxide or silicon nitride was checked.", "levels": "Passed in HSE06 and DD-r²SCAN, and missed in the other two. 55 of 57 were found, and missed by 0.13 eV on average (10% of the gap), and by up to 0.67. DD-r²SCAN's missed by 0.13, HISS's by 0.18 and r²SCAN's by 0.28. Differences within a host missed by 0.14 eV, which is 90% of their mean size, though those over 0.2 eV had the right sign in 93% of pairs. The only three in oxides (Ga₂O₃ and ZnO) were all about 0.4 eV too shallow (34 to 71% of their depth). HSE06's gaps of GaN and AlN are 8% too narrow, and the other hybrids' 5 to 16% too wide. Oxides' gaps may be further off.", "relaxation_energies": "Missed. 20 were too large by 0.17 eV on average (53% of the measured mean), as an offset and not a factor, and the other hybrids' were larger still. In GaN about 0.07 eV of that comes from how the measured ones are defined. Changes within a host were good to 28%, and those over 0.1 eV had the right sign in 96% of pairs. Ten phonon energies were 37% too low, largely as they leave out the ions beyond the cell.", "light": "Missed. All 16 energies were too low, by 0.45 eV on average (17%; DD-r²SCAN's missed by 12% and HISS's by 11%) and by up to 1.3 in ZnO, though changes over 0.2 eV within a host all had the right sign. Ten widths in GaN were within 11% on average, but their order was unreliable.", "cross_sections": "Missed badly. 30 of 44 got a value. The 16 that release under three times their relaxation energy were off by a median factor of 10, and by up to 10⁵. The other 14 were off by a median factor of about 6,000, and by up to 10¹⁰ or more, nearly all too low, as were all 7 at attractive centres.", "barriers": "Missed. The cross-sections' own had a value for only 11, which missed by 0.02 eV on average, or as much as their size. Of the 16 classical barriers on the curves, 8 were under 0.1 eV, and the rest were 0.12 to 2.3 eV. So a high barrier or a small cross-section here doesn't show that the real capture is slow."}, "known_error": "A random sample, of 69 levels of 25 defects, was repeated in HSE06 in a cell about twice as large, at one k-point. In gaps over 2 eV the levels moved by 0.3% of the gap on average, the relaxation energies by 1.5% of their mean and the barriers by 5% of theirs. In narrower gaps those were 1.3%, 7% and 27%, the last mostly in a few cases. Cross-sections typically moved under twofold, but at worst by over 10⁵ (in Ge). By the later, fuller set of those repeats, about one in nine distances between the minima, and one in seven Huang–Rhys factors, moved by 10% or more. Searching 26 crossings in all coordinates changed their barriers by about 20% of their mean, and lowered 5 by over 0.1 eV. In a small cell, VASP's HSE06 repeated 172 sums of the two relaxation energies to 0.3% of their mean in the wider gaps, and to 0.5% in the narrower. In one more it ended in another electronic state, and was 55% higher. A barrier that rests on an extended curve is rough. Searching 61 defects again, with three times the random moves, found a lower state at 7 of their 183 stable charges (4%).", "definitions": "Q is the mass-weighted distance along the straight line from the higher charge's minimum (x = 0) to the lower's (x = 1). A charge's relaxation energy is its energy at the other's structure above its own minimum. Its phonon energy is from the cell's curvature along Q about that minimum, and its Huang–Rhys factor counts the phonons in its relaxation. A barrier on the curves is the least classical energy at which the two states meet, with the carrier at its band's edge. Tunnelling or a crossing off the line can make a real activation energy far lower, and a repulsive centre's field adds to it. Marcus's is (released − λ)²/4λ, for the mean relaxation energy λ, where the two are within twofold. A capture is inverted if it releases more than the final charge's relaxation energy. Light's energies are vertical ones, between the level and that band's edge. They're given where they lie in the gap and both charges keep the carrier on the defect, and don't show that it glows. A width is at half height, for a Gaussian. It takes one vibration along the line for all those in the cell, and so is narrower than they would give wherever soft and stiff ones both take part. A cross-section is for direct capture by many phonons alone, into one final structure, and is the coefficient over √(3kT/m), with the density-of-states mass. It leaves out capture through excited or hydrogen-like states, other vibrations, Auger capture and light, so a real one can be far larger. The carrier is taken to be in its band, though many oxides trap holes by themselves. A host's atom between the sites, with an empty site beside it, has sometimes just swung aside by about 1 Å, with its bonds whole. A small v is a vacancy.", "notes_with_values_in_HSE06_unless_they_name_another_method": ["In this host HSE06 traps a hole with no defect, about 0.35 eV from its band's edge. So a defect binds one only by as much as its level is deeper than that.", "Some of these results are doubtful; see the notes after them."], "band_gap_eV": {"HSE06": 5.62, "DD-r²SCAN": 6.33, "HISS": 6.49, "r²SCAN": 4.47}, "level_above_valence_band_eV": {"HSE06": 2.35, "DD-r²SCAN": 2.46, "HISS": 2.9, "r²SCAN": 1.29}, "distance_between_the_minima_u½Å": {"HSE06": 4.78, "DD-r²SCAN": 5.64, "HISS": 5.44, "r²SCAN": 5.92}, "longest_move_of_an_atom_Å": {"HSE06": 0.82, "DD-r²SCAN": 0.97, "HISS": 0.95, "r²SCAN": 1.0}, "part_of_each_relaxation_energy_from_ions_beyond_the_cell_eV": 0.29, "states": [{"charge": -1, "net_spin_μB": 0, "structure_in_HSE06": "One O lies between the sites, with 1 O at 1.45 Å, 1 Mg at 1.96 Å and 1 Zr at 2.18 Å. One Mg lies 0.32 Å from a 7-fold site of Hf, with 7 O at 1.96 to 2.39 Å. One Ga lies on a 7-fold site of Hf, with 5 O at 1.89 to 2.36 Å. A 3-fold site of O is empty, 1.04 Å from the O, 2.32 Å from the Mg and 2.28 Å from the Ga.", "relaxation_energy_eV": {"HSE06": 3.07, "DD-r²SCAN": 3.29, "HISS": 4.01, "r²SCAN": 1.93}, "phonon_energy_meV": {"HSE06": 74, "DD-r²SCAN": 75, "HISS": 83, "r²SCAN": 66}, "Huang_Rhys_factor": {"HSE06": 41.0, "DD-r²SCAN": 44.0, "HISS": 48.0, "r²SCAN": 28.0}}, {"charge": -2, "net_spin_μB": 1, "structure_in_HSE06": "One Mg lies on a 7-fold site of Hf, with 7 O at 2.01 to 2.57 Å. One Ga lies on a 7-fold site of Hf, with 6 O at 1.91 to 2.46 Å. Those two atoms are 3.88 Å apart.", "relaxation_is_a_rough_one_from_an_extended_curve_in": "HSE06, DD-r²SCAN, HISS and r²SCAN", "relaxation_energy_eV": {"HSE06": 4.02, "DD-r²SCAN": 4.24, "HISS": 4.58, "r²SCAN": 3.72}, "phonon_energy_meV": {"HSE06": 23, "DD-r²SCAN": 26, "HISS": 26, "r²SCAN": 24}, "Huang_Rhys_factor": {"HSE06": 170.0, "DD-r²SCAN": 160.0, "HISS": 170.0, "r²SCAN": 140.0}}], "electron_capture": {"reaction": "Ga_Hf–Mg_Hf(-1) + e⁻ → Ga_Hf–Mg_Hf(-2)", "centre": "repulsive", "energy_released_eV": {"HSE06": 3.27, "DD-r²SCAN": 3.87, "HISS": 3.6, "r²SCAN": 3.18}, "barrier_rests_on_an_extended_curve_in": "HSE06, DD-r²SCAN, HISS and r²SCAN", "barrier_on_the_curves_eV": {"HSE06": 0.05, "DD-r²SCAN": 0.01, "HISS": 0.08, "r²SCAN": 0.03}, "Marcus's_barrier_eV": {"HSE06": 0.01, "DD-r²SCAN": 0.0, "HISS": 0.03, "r²SCAN": 0.01}, "no_cross_section": "No usable electron–phonon coupling was obtained."}, "hole_capture": {"reaction": "Ga_Hf–Mg_Hf(-2) + h⁺ → Ga_Hf–Mg_Hf(-1)", "centre": "attractive", "energy_released_eV": {"HSE06": 2.35, "DD-r²SCAN": 2.46, "HISS": 2.9, "r²SCAN": 1.29}, "Marcus's_barrier_eV": {"HSE06": 0.1, "DD-r²SCAN": 0.11, "HISS": 0.11, "r²SCAN": 0.21}, "no_cross_section": "No usable electron–phonon coupling was obtained."}, "agreement_between_methods": {"the_level_lies": {"in the gap's lower half": "HSE06, DD-r²SCAN, HISS and r²SCAN"}, "the_lower_barrier_on_the_curves_is": {"the electron's": "HSE06, DD-r²SCAN, HISS and r²SCAN"}, "the_electron's_capture_is": {"not inverted": "HSE06, DD-r²SCAN, HISS and r²SCAN"}, "the_hole's_capture_is": {"not inverted": "HSE06, DD-r²SCAN, HISS and r²SCAN"}, "range_of_λ_among_the_hybrids_as_percent_of_its_mean": 19}, "atoms_in_HSE06": {"orbital_that_takes_the_carrier": "By Löwdin's projections at x = 0.43 and one k-point, which can make like atoms differ, it has 48% on O1 (mostly p) and 36% on O2 (mostly p), and 2% on the half of the atoms that is furthest from the defect.", "bonds_and_near_distances_that_change_most_Å_from_-1_to_-2": ["O2–O1 1.454 → 2.422", "O2–Zr1 2.873 → 3.090", "O12–Mg1 2.376 → 2.575", "O2–Mg1 2.387 → 2.192", "Zr2–O2 2.281 → 2.108", "O2–Hf1 2.143 → 2.008"], "columns": "atom | place at x = 0, in Å from the defect's middle | move to x = 1, in Å | moments at x = 0 and 1, in μB | Bader charges likewise", "nearest_atoms": ["Mg1 | 0.89 -1.62 0.50 | 0.10 0.16 -0.04 | 0.00 0.01 | 1.77 1.77", "Ga1 | -1.88 1.28 0.45 | 0.13 0.00 0.03 | 0.00 0.01 | 2.01 2.02", "O1 | 0.99 0.04 -0.54 | -0.82 0.05 0.03 | 0.00 0.75 | -0.75 -0.91", "O2 | 2.43 -0.15 -0.57 | 0.13 -0.12 0.08 | 0.00 0.13 | -0.80 -1.33", "O3 | -2.55 -0.27 -0.41 | 0.02 0.03 0.01 | 0.00 0.05 | -1.37 -1.35", "O4 | -3.11 2.29 1.49 | 0.02 0.00 -0.02 | 0.00 0.00 | -1.37 -1.37", "O5 | -1.18 0.31 2.00 | -0.02 0.01 0.10 | 0.00 0.00 | -1.36 -1.35", "O6 | -0.80 2.28 -0.85 | -0.05 0.17 -0.02 | 0.00 0.01 | -1.38 -1.37", "O7 | -0.53 -2.43 1.60 | 0.03 0.02 -0.04 | 0.00 0.00 | -1.42 -1.41", "O8 | 2.16 -2.80 1.61 | 0.02 0.03 -0.01 | 0.00 0.00 | -1.42 -1.41", "O9 | 1.99 -2.74 -1.00 | -0.01 -0.04 0.01 | 0.00 0.00 | -1.42 -1.42", "Zr1 | 0.64 1.30 -2.29 | -0.08 -0.01 0.04 | 0.00 0.01 | 2.73 2.73", "O10 | 1.45 -0.39 2.21 | 0.01 0.02 0.00 | 0.00 0.00 | -1.37 -1.39", "O11 | -0.46 2.74 1.64 | -0.01 -0.05 -0.02 | 0.00 0.00 | -1.37 -1.37", "O12 | -0.77 -2.44 -1.00 | -0.04 -0.07 -0.06 | 0.00 0.00 | -1.39 -1.36", "Hf1 | 3.56 1.42 0.34 | -0.05 -0.12 -0.03 | 0.00 0.00 | 2.77 2.76", "Zr2 | 3.17 -1.44 -2.31 | -0.03 0.07 0.10 | 0.00 0.00 | 2.74 2.74"]}, "curves_in_HSE06": {"columns": "x | Q in u½Å | the cell's energy in eV above its own minimum, of Ga_Hf–Mg_Hf(-1) | of Ga_Hf–Mg_Hf(-2). Brackets mark a point that the curve leaves out, as one charge's electrons are changing their state there or before it, and a dash one that wasn't obtained.", "points": ["-0.33 | -1.57 | 2.664 | –", "-0.26 | -1.25 | 1.452 | –", "-0.19 | -0.89 | 0.634 | –", "-0.12 | -0.59 | 0.250 | (3.678)", "0.00 | 0.00 | 0.000 | (3.397)", "0.14 | 0.68 | 0.211 | 2.448", "0.29 | 1.36 | 0.674 | 1.447", "0.43 | 2.05 | 1.222 | 0.772", "0.57 | 2.73 | 1.753 | 0.363", "0.71 | 3.41 | 2.206 | 0.135", "0.86 | 4.09 | 2.549 | 0.028", "1.00 | 4.78 | 2.782 | 0.000", "1.30 | 6.23 | (3.082) | 0.115", "1.66 | 7.95 | (3.532) | 0.714", "1.88 | 8.96 | – | 1.493", "2.07 | 9.87 | – | 2.687"]}, "host_crystal": {"primitive_cell_Å": ["0.0000 5.0511 0.0000", "-0.0077 0.0000 5.0781", "5.2654 0.0000 -0.0080"], "supercell_matrix": [[-2, 1, -1], [1, -2, -1], [-1, -2, 1]], "nearest_image_Å": 12.5, "means_over_directions_in_r²SCAN": {"optical_permittivity": 4.88, "static_permittivity": 23.6, "mean_longitudinal_optical_phonon_meV": 83}, "masses_of_one_band_and_valley_in_HSE06": {"electron": {"density_of_states": 1.8, "harmonic_mean": 1.8}, "hole": {"density_of_states": 2.5, "harmonic_mean": 1.7}}}, "notes_on_the_results": {"notes_with_values_in_HSE06_unless_they_name_another_method": ["At the other charge's structure Ga_Hf–Mg_Hf(-1) has a lower electronic state than the one whose values are given: by 0.64 eV in HSE06 (net spin 2 μB), 0.93 eV in DD-r²SCAN (net spin 2 μB), 1.16 eV in HISS (net spin 2 μB) and 0.42 eV in r²SCAN (net spin 2 μB).", "Ga_Hf–Mg_Hf(-2) is never the lowest charge (a negative U), by at least 0.47 eV: -1 and -3 are equal at 1.88 eV from the valence band's edge.", "In HSE06, DD-r²SCAN, HISS and r²SCAN an atom moves by over 0.6 Å, so one straight vibration describes the change only roughly.", "In r²SCAN the relaxation energy of Ga_Hf–Mg_Hf(-1) is from a calculated point that the curves leave out, where the carrier has partly spread. The extended curve passes above it, at 2.30 eV, since the spreading lowers that point and the extension can overshoot."]}, "run_times": ["HSE06 relaxation and search for lower electronic states in our DFT code, 3 runs (144 atoms): 33 to 49 s each on one H100.", "HSE06 in our DFT code: both charges' relaxations, the points of both curves, and the searches for lower electronic states (144 atoms): 301 s on one H100.", "HSE06 relaxation of the perfect supercell, and band edges in the primitive cell, in our DFT code (144 atoms): 24 s on one H200.", "DD-r²SCAN in our DFT code: both charges' relaxations, the points of both curves, and the searches for lower electronic states (144 atoms): 498 s on one H100.", "DD-r²SCAN relaxation of the perfect supercell, and band edges in the primitive cell, in our DFT code (144 atoms): 24 s on one H200.", "HISS in our DFT code: both charges' relaxations, the points of both curves, and the searches for lower electronic states (144 atoms): 524 s on one H100.", "HISS relaxation of the perfect supercell, and band edges in the primitive cell, in our DFT code (144 atoms): 34 s on one H200.", "r²SCAN in our DFT code: both charges' relaxations, the points of both curves, and the searches for lower electronic states (144 atoms): 1,689 s on 32 vCPUs (AMD EPYC 9755).", "r²SCAN relaxation of the perfect supercell, and band edges in the primitive cell, in our DFT code (144 atoms): 17 s on 32 vCPUs (AMD EPYC)."]}